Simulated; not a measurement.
{"reaction": "[Hf(OH)₂(H₂O)₆]²⁺ + C₂H₅NO₂ ⇌ [Hf(C₂H₅NO₂)(OH)₂(H₂O)₃]²⁺ + 3 H₂O", "what": "Exchange of hydroxide, oxide or water for C₂H₅NO₂, to give Hf(IV) with 1 × glycinate, at a net charge of +2", "ligand": {"name": "glycinate", "as_a_neutral_molecule": "C₂H₅NO₂", "SMILES_without_its_movable_protons,_and_with_its_donors_numbered": "[NH2:1]CC([O-:2])=[O:3]"}, "about": "An equilibrium in water at 25 °C and infinite dilution, of the sort that decides what wet etches, cleans and polishes dissolve and keep in solution. A complex here has one central atom, and is given in its lowest form found, with whatever number of bound waters that has. Ions and ligands are crossed to fill series, so many of these species would really precipitate, polymerise or react further, or form too slowly to be seen, and none of that is considered.", "series": ["Exchange of hydroxide, oxide or water for C₂H₅NO₂, to give M(IV) with 1 × glycinate, at a net charge of +2", "Exchange of hydroxide, oxide or water for L, with a charge of 0, to give Hf(IV) with 1 × L, at a net charge of +2", "Exchange of hydroxide, oxide or water for C₂H₅NO₂, to give Hf(IV) with n × glycinate, at a net charge of +2", "Exchange of hydroxide, oxide or water for C₂H₅NO₂, to give Hf(IV) with 1 × glycinate, at a net charge of q"], "method": {"solvent": "There are two models of the water, both inside a continuum. The fuller one gives each solute 12 explicit outer waters, beyond any that are bound to its centre. The other has no outer waters. The continuum has no hydrogen bonds, and hydrates small or highly charged ions too weakly, so without outer waters a reaction that neutralises charge is often too favourable by many powers of ten.", "structures": "The learned potential OrbMol-v2, with a cheap continuum and corrections from DFT, searched the number of bound waters, the donors, the protons' places, the shape and the conformation. The lowest forms were then relaxed in B3LYP-D4 by PySCF, in C-PCM water with SMD's radii, with def2-SVP on H to F, def2-TZVP on heavier atoms (less the main groups' f functions), and diffuse functions on N, chalcogens and halogens. They were ranked by their free energy in ωB97M-V, the main method, less 8 kJ/mol for each bound water, which is our estimate of its gain from outer waters. The lowest was given outer waters, as were any close second and any likely form with one or two more bound waters, which may last only among outer ones. The lowest of those was then taken, by that method and the potential's vibrations, or by DFT's own where those were in doubt. It's used in every method. The model with no outer waters uses the form from which that cluster was begun, which needn't be its own lowest. Except under its clusters, a species is described below as it is with no outer waters.", "outer_waters": "The learned potential searched about 250 arrangements of the outer waters on that form, and B3LYP-D4 relaxed the whole of the likeliest cluster in which the solute keeps its protons and ligands. Its vibrations are from one-sided differences of DFT's forces, less the potential's estimate of their anharmonic error. A solute X has the chemical potential of X(H₂O)₁₂, less that of (H₂O)₁₂ at a twelfth of the liquid's concentration. One minimum so stands for the liquid's many arrangements. Bound waters may come off as it relaxes, which leaves more than 12 outer ones, and those further ones are subtracted at water's own chemical potential. The solute's conformation isn't searched again among the waters, so it may keep an inner hydrogen bond that they would really open. A free ligand, or an ion with only water's ligands, usually has the mean of two or three independent searches. Any CCSD(T) value with outer waters is ωB97M-V's, plus what CCSD(T) changes in the reaction without them, in which each proton is for this counted as H₃O⁺ less H₂O. There is none if a species has another form among the waters.", "free_energies": "All methods share the terms for nuclear motion: a rigid rotor with B3LYP-D4's unscaled harmonic vibrations, from differences of its forces, with Grimme's free-rotor entropy for modes under about 100 cm⁻¹. Small imaginary wavenumbers, which waters' nearly free turns often give, count as real. The terms include the spin's multiplicity and the symmetry number, which for a complex and its clusters is that of its donors on the nearest ideal polyhedron, halved if it's chiral and its ligand isn't. A linear complex has the whole molecule's, if that is larger. Other forms, conformers and orbital degeneracy aren't counted. Solutes are at 1 mol/L, and water is the pure liquid.", "stand_ins": "So it searched again, with a closed-shell element standing in for the centre, for the outer waters of [Hf(OH)₂(H₂O)₆]²⁺, and for the outer waters of [Hf(C₂H₅NO₂)(OH)₂(H₂O)₃]²⁺. DFT relaxed both results with the real element, and the second was taken if it was clearly lower or a new form.", "energies": "Final energies are single points by PySCF, in the def2-TZVPD basis with density fitting, in SMD's continuum of water at 25 °C, with SMD18's radii for Br and I and at least 2 Å for each metal. Elements past Kr have def2's scalar-relativistic core potentials, and there is no other relativity, no spin–orbit coupling and no counterpoise correction. The second continuum is C-PCM, with 1.2 times the van der Waals radii (1.32 Å for H, and at least 2.4 Å for metals) and no surface tensions. The values in a vacuum are on the same structures. There most ions with two or more negative charges don't bind their last electrons, which only the basis holds in. CCSD(T) is a composite estimate of its basis limit in a vacuum, with ωB97M-V's solvation energy added: Hartree–Fock in quadruple zeta, MP2's correlation extrapolated from triple and quadruple zeta (both by PySCF), and Psi4's DLPNO-CCSD(T) less its local MP2 in triple zeta, with its normal cut-offs, but for a tight one on pairs and looser ones on triples. The bases are jun-cc-pV(n+d)Z for H, B to F and Al to Cl, cc-pwCVnZ for the d block, and aug-cc-pwCVnZ less its highest diffuse shell for the heavier p block, with core potentials from Cu on. The d block's outer cores and the heavier p block's d shells are correlated, and other cores are frozen. On 14 small reactions of ours, the local approximation was 0.014 eV (0.6% of their mean size) from canonical CCSD(T) on average, and at most 0.04 eV (3%), and bound every complex a little too weakly.", "water": "With outer waters, a water molecule's chemical potential is the step from (H₂O)₁₂ to (H₂O)₁₃, by the means of about 16 searches of each. Without them, it's that of one molecule in the continuum, at 55.34 mol/L.", "properties": "Charges, spins and Wiberg's bond orders are of ωB97M-V's orbitals in SMD, in intrinsic atomic orbitals that are built on the free atoms' Hartree–Fock orbitals. The frontier levels are that calculation's too, where the lowest empty one is often a diffuse state, and the dipole is about the centre of mass.", "tests": "Of 464 species that were searched again with twice the starts, 13 came out over 14 kJ/mol lower with outer waters, which is 2.5 powers of ten in a constant, and 13 as much higher. The largest fall was 25 kJ/mol. Of 925 searches of outer waters on ions that had several, 1 ended over 25 kJ/mol above their middle one, or the lower of two. Such a stray is left out, but wouldn't be noticed in a complex with a ligand, which nearly always has only one. In 189 reactions with no outer waters, ωB97M-V/def2-QZVPPD was 2.9 kJ/mol from the main method on average (4.2% of their free energies' mean size). In 189 reactions with no outer waters, ωB97M-V by Psi4 was 0.9 kJ/mol from the main method on average (1.3% of their free energies' mean size).", "runs": "The runs below include those on rival forms, whose warnings needn't apply to the forms that are used."}, "results": [{"model": "with 12 outer waters", "equation": "[Hf(OH)₂(H₂O)₆]²⁺ + C₂H₅NO₂ ⇌ [Hf(C₂H₅NO₂)(OH)₂(H₂O)₃]²⁺ + 3 H₂O", "known_error": "We found too few measured constants of this sort to check it. As a rough guide, this is the check of our binding constants. Against 553 binding constants that were measured, or follow from measured constants, ωB97M-V's values with 12 outer waters were 2.5 powers of ten off on average (50% of their mean size), with a mean error of +1.8.", "scatter": "Independent searches of one solute's outer waters scatter by about 6 kJ/mol, which here is a standard deviation of about 1.4 in the value.", "log₁₀ K of exchange": {"ωB97M-V": 5.0, "PBE0-D3(BJ)": 7.4, "r²SCAN-D4": 5.0, "CCSD(T)": 6.8}, "agreement": "The 4 methods agree in sign, and span 2.4, or 48% of ωB97M-V's value. They share the structures and the model of the water, whose errors aren't in that spread."}, {"model": "with no outer waters", "equation": "[Hf(OH)₂(H₂O)₆]²⁺ + C₂H₅NO₂ ⇌ [Hf(C₂H₅NO₂)(OH)₂(H₂O)₃]²⁺ + 3 H₂O", "known_error": "We found too few measured constants of this sort to check it. As a rough guide, this is the check of our binding constants. Against 553 binding constants that were measured, or follow from measured constants, ωB97M-V's values with no outer waters were 9.3 powers of ten off on average (185% of their mean size), with a mean error of +9.3.", "log₁₀ K of exchange": {"ωB97M-V": 8.2, "PBE0-D3(BJ)": 9.2, "r²SCAN-D4": 7.5, "LC-ωPBE-D3(BJ)": 9.9, "CCSD(T)": 10.1}, "agreement": "The 5 methods agree in sign, and span 2.6, or 32% of ωB97M-V's value. They share the structures and the model of the water, whose errors aren't in that spread.", "in_another_continuum": {"ωB97M-V in C-PCM": 13.2}}], "free_energy's_parts_kJ_per_mol": {"ωB97M-V energy in a vacuum": -178.4, "ωB97M-V SMD solvation": 194.2, "B3LYP-D4 nuclear motion, with spin and symmetry": -62.8, "total with no outer waters": -47.0, "ωB97M-V change to the model with outer waters": 18.7, "total with 12 outer waters": -28.3}, "species": [{"species": "[Hf(OH)₂(H₂O)₆]²⁺", "spin": "singlet", "coordination_number": 8, "shape": "dodecahedral", "bonds_to_the_centre": [{"donor": "OH", "B3LYP-D4_lengths_Å": [2.014, 2.015], "ωB97M-V_bond_orders": [0.83, 0.83]}, {"donor": "H₂O", "B3LYP-D4_lengths_Å": [2.299, 2.301, 2.313, 2.314, 2.368, 2.37], "ωB97M-V_bond_orders": [0.34, 0.34, 0.34, 0.34, 0.3, 0.3]}], "ωB97M-V_charges_e": {"Hf": 1.75, "H₂O, on average": 0.2, "OH, on average": -0.47}, "most_positive_proton": {"on": "O", "ωB97M-V_charge_e": 0.444, "B3LYP-D4_bond_length_Å": 0.971}, "ωB97M-V_levels_eV": {"highest filled": -10.858, "lowest empty": 0.367}, "ωB97M-V_dipole_D": 13.22, "ωB97M-V_SMD_solvation_energy_kJ_per_mol": -984.5, "CCSD_T1_diagnostic": 0.013, "B3LYP-D4_zero_point_energy_kJ_per_mol": 460.3, "symmetry_number": 1.0, "searched": {"relaxations by the learned potential": 264, "constitutions ranked by DFT": 10, "forms that DFT began to relax": 6}, "other_forms": [{"form": "[Hf(OH)₂(H₂O)₅]²⁺", "spin": "singlet", "shape": "pentagonal bipyramidal", "donors": {"H₂O": 5, "OH": 2}, "free_energy_above_it_with_no_outer_waters_kJ_per_mol": {"ωB97M-V": -10.1, "PBE0-D3(BJ)": -17.0, "r²SCAN-D4": -9.5, "LC-ωPBE-D3(BJ)": -16.7}}, {"form": "[Hf(OH)₂(H₂O)₄]²⁺", "spin": "singlet", "shape": "octahedral", "donors": {"OH": 2, "H₂O": 4}, "free_energy_above_it_with_no_outer_waters_kJ_per_mol": {"ωB97M-V": -8.2, "PBE0-D3(BJ)": -18.9, "r²SCAN-D4": -3.6, "LC-ωPBE-D3(BJ)": -21.2}}], "forms_compared_with_outer_waters": {"about": "Each is from its own search, and as DFT left it. Their free energies are by ωB97M-V and the learned potential's vibrations, and are unsure by about 10 kJ/mol. ", "forms": [{"form": "[Hf(OH)₂(H₂O)₆]²⁺", "spin": "singlet", "shape": "dodecahedral", "donors": {"H₂O": 6, "OH": 2}, "free_energy_kJ_per_mol": 0}, {"form": "[Hf(OH)₂(H₂O)₅]²⁺", "spin": "singlet", "shape": "capped trigonal prismatic", "donors": {"H₂O": 5, "OH": 2}, "free_energy_kJ_per_mol": 2}]}, "its_clusters_with_outer_waters": [{"hydrogen_bonds_given_to_the_outer_waters": 8, "hydrogen_bonds_taken_from_them": 2, "ωB97M-V_charge_on_them_e": 0.48, "B3LYP-D4_bonds_to_the_centre_Å": {"OH": [2.056, 2.064], "H₂O": [2.227, 2.276, 2.305, 2.316, 2.347, 2.364]}, "ωB97M-V_chemical_potential_less_that_with_no_outer_waters_kJ_per_mol": -42.9}, {"hydrogen_bonds_given_to_the_outer_waters": 10, "hydrogen_bonds_taken_from_them": 3, "ωB97M-V_charge_on_them_e": 0.54, "B3LYP-D4_bonds_to_the_centre_Å": {"OH": [2.065, 2.069], "H₂O": [2.242, 2.246, 2.3, 2.319, 2.34, 2.371]}, "ωB97M-V_chemical_potential_less_that_with_no_outer_waters_kJ_per_mol": -46.0}]}, {"species": "C₂H₅NO₂", "spin": "singlet", "the_ligands'_movable_protons_are_on": {"amine N": 1}, "most_positive_proton": {"on": "N", "ωB97M-V_charge_e": 0.39, "B3LYP-D4_bond_length_Å": 1.029}, "ωB97M-V_most_negative_donor's_charge_e": -0.76, "ωB97M-V_levels_eV": {"highest filled": -9.966, "lowest empty": 1.012}, "ωB97M-V_dipole_D": 15.44, "ωB97M-V_SMD_solvation_energy_kJ_per_mol": -195.6, "CCSD_T1_diagnostic": 0.016, "B3LYP-D4_zero_point_energy_kJ_per_mol": 213.5, "symmetry_number": 1, "searched": {"relaxations by the learned potential": 264, "constitutions ranked by DFT": 4, "forms that DFT began to relax": 11}, "its_clusters_with_outer_waters": [{"hydrogen_bonds_given_to_the_outer_waters": 3, "hydrogen_bonds_taken_from_them": 3, "ωB97M-V_charge_on_them_e": -0.06, "ωB97M-V_chemical_potential_less_that_with_no_outer_waters_kJ_per_mol": -8.4}, {"hydrogen_bonds_given_to_the_outer_waters": 2, "hydrogen_bonds_taken_from_them": 3, "ωB97M-V_charge_on_them_e": -0.11, "ωB97M-V_chemical_potential_less_that_with_no_outer_waters_kJ_per_mol": -5.4}, {"hydrogen_bonds_given_to_the_outer_waters": 3, "hydrogen_bonds_taken_from_them": 5, "ωB97M-V_charge_on_them_e": -0.12, "ωB97M-V_chemical_potential_less_that_with_no_outer_waters_kJ_per_mol": -6.4}]}, {"species": "[Hf(C₂H₅NO₂)(OH)₂(H₂O)₃]²⁺", "spin": "singlet", "coordination_number": 7, "shape": "distorted pentagonal bipyramidal", "opposite_each_other": ["H₂O and H₂O", "H₂O and OH", "OH and carboxyl O of C₂H₅NO₂"], "bonds_to_the_centre": [{"donor": "carboxyl O of C₂H₅NO₂", "B3LYP-D4_lengths_Å": [2.32, 2.346], "ωB97M-V_bond_orders": [0.32, 0.3]}, {"donor": "OH", "B3LYP-D4_lengths_Å": [1.93, 2.002], "ωB97M-V_bond_orders": [1.05, 0.86]}, {"donor": "H₂O", "B3LYP-D4_lengths_Å": [2.238, 2.246, 2.282], "ωB97M-V_bond_orders": [0.39, 0.38, 0.32]}], "ωB97M-V_charges_e": {"Hf": 1.73, "C₂H₅NO₂": 0.42, "OH, on average": -0.4, "H₂O, on average": 0.22}, "the_ligands'_movable_protons_are_on": {"amine N": 1}, "most_positive_proton": {"on": "O", "ωB97M-V_charge_e": 0.449, "B3LYP-D4_bond_length_Å": 0.971}, "ωB97M-V_levels_eV": {"highest filled": -11.155, "lowest empty": 0.456}, "ωB97M-V_dipole_D": 21.15, "ωB97M-V_SMD_solvation_energy_kJ_per_mol": -893.6, "CCSD_T1_diagnostic": 0.0148, "B3LYP-D4_zero_point_energy_kJ_per_mol": 472.8, "symmetry_number": 1, "searched": {"relaxations by the learned potential": 352, "constitutions ranked by DFT": 64, "forms that DFT began to relax": 14}, "other_forms": [{"form": "[Hf(C₂H₅NO₂)(OH)₂(H₂O)₃]²⁺", "spin": "singlet", "shape": "octahedral", "donors": {"carboxyl O of C₂H₅NO₂": 1, "H₂O": 3, "OH": 2}, "the_ligands'_movable_protons_are_on": {"amine N": 1}, "free_energy_above_it_with_no_outer_waters_kJ_per_mol": {"ωB97M-V": -2.2, "PBE0-D3(BJ)": -11.7, "r²SCAN-D4": -5.8, "LC-ωPBE-D3(BJ)": -6.5}}, {"form": "[Hf(C₂H₅NO₂)(OH)₂(H₂O)₄]²⁺", "spin": "singlet", "shape": "capped trigonal prismatic", "donors": {"carboxyl O of C₂H₅NO₂": 1, "H₂O": 4, "OH": 2}, "the_ligands'_movable_protons_are_on": {"amine N": 1}, "free_energy_above_it_with_no_outer_waters_kJ_per_mol": {"ωB97M-V": 16.4, "PBE0-D3(BJ)": 12.1, "r²SCAN-D4": 12.1, "LC-ωPBE-D3(BJ)": 18.5}}, {"form": "[Hf(C₂H₅NO₂)(OH)₂(H₂O)₅]²⁺", "spin": "singlet", "shape": "dodecahedral", "donors": {"carboxyl O of C₂H₅NO₂": 1, "OH": 2, "H₂O": 5}, "the_ligands'_movable_protons_are_on": {"amine N": 1}, "free_energy_above_it_with_no_outer_waters_kJ_per_mol": {"ωB97M-V": 25.9, "PBE0-D3(BJ)": 29.7, "r²SCAN-D4": 22.4, "LC-ωPBE-D3(BJ)": 35.8}}], "B3LYP-D4_harmonic_wavenumbers_cm⁻¹": "34i 40 50 56 93 104 107 115 132 138 158 166 169 179 181 192 210 214 225 232 237 261 263 269 320 330 345 359 405 523 529 556 572 586 595 645 703 892 936 1050 1105 1111 1332 1368 1407 1493 1528 1550 1554 1565 1576 1581 1585 3106 3171 3406 3484 3486 3742 3745 3746 3819 3828 3831 3833 3910", "B3LYP-D4_atoms_Å": "Hf 0.000 0.000 0.000; N 0.854 4.784 -0.968; C 0.407 4.177 0.309; C 0.295 2.678 0.205; O 0.520 2.079 -0.888; O -0.032 2.003 1.219; H 0.200 4.583 -1.739; H 1.781 4.440 -1.255; H -0.572 4.596 0.578; H 1.127 4.437 1.097; O -1.898 0.137 -0.325; O 0.198 -1.991 -0.062; O 0.518 -0.235 -2.173; O 2.242 0.153 0.399; O -0.140 -0.463 2.185; H 1.038 -2.468 -0.105; H 2.724 -0.627 0.720; H 0.006 0.204 2.875; H 0.933 0.481 -2.683; H -2.832 0.274 -0.505; H 0.920 5.808 -0.878; H 0.144 -1.325 2.530; H 2.829 0.607 -0.228; H 0.870 -1.077 -2.503", "forms_compared_with_outer_waters": {"about": "Each is from its own search, and as DFT left it. Their free energies are by ωB97M-V and the learned potential's vibrations, and are unsure by about 10 kJ/mol. ", "forms": [{"form": "[Hf(C₂H₅NO₂)(OH)₂(H₂O)₃]²⁺", "spin": "singlet", "shape": "pentagonal bipyramidal", "donors": {"carboxyl O of C₂H₅NO₂": 2, "OH": 2, "H₂O": 3}, "the_ligands'_movable_protons_are_on": {"amine N": 1}, "free_energy_kJ_per_mol": 0}, {"form": "[Hf(C₂H₅NO₂)(OH)₂(H₂O)₄]²⁺", "spin": "singlet", "shape": "capped octahedral", "donors": {"carboxyl O of C₂H₅NO₂": 1, "H₂O": 4, "OH": 2}, "the_ligands'_movable_protons_are_on": {"amine N": 1}, "free_energy_kJ_per_mol": 16}, {"form": "[Hf(C₂H₅NO₂)(OH)₂(H₂O)₃]²⁺", "spin": "singlet", "shape": "octahedral", "donors": {"carboxyl O of C₂H₅NO₂": 1, "H₂O": 3, "OH": 2}, "the_ligands'_movable_protons_are_on": {"amine N": 1}, "free_energy_kJ_per_mol": 20}, {"form": "[Hf(C₂H₅NO₂)(OH)₂(H₂O)₅]²⁺", "spin": "singlet", "shape": "dodecahedral", "donors": {"carboxyl O of C₂H₅NO₂": 1, "H₂O": 5, "OH": 2}, "the_ligands'_movable_protons_are_on": {"amine N": 1}, "free_energy_kJ_per_mol": 23}]}, "its_clusters_with_outer_waters": [{"hydrogen_bonds_given_to_the_outer_waters": 9, "hydrogen_bonds_taken_from_them": 3, "ωB97M-V_charge_on_them_e": 0.52, "B3LYP-D4_bonds_to_the_centre_Å": {"carboxyl O of C₂H₅NO₂": [2.26, 2.373], "OH": [2.018, 2.038], "H₂O": [2.202, 2.217, 2.24]}, "ωB97M-V_chemical_potential_less_that_with_no_outer_waters_kJ_per_mol": -59.6}], "the_first_cluster's_B3LYP-D4_atoms_Å": "Hf 0.000 0.000 0.000; N 0.972 4.655 -1.080; C 0.386 4.171 0.186; C 0.195 2.677 0.160; O 0.649 2.006 -0.814; O -0.391 2.068 1.096; H 0.334 4.457 -1.884; H 1.866 4.177 -1.309; H -0.580 4.664 0.358; H 1.053 4.424 1.023; O -1.857 0.288 -0.736; O 0.039 -2.037 -0.044; O 0.854 -0.351 -2.016; O 2.091 0.165 0.787; O -0.500 -0.470 2.092; H 0.295 -2.509 -0.848; H 2.423 -0.622 1.303; H -0.280 0.171 2.840; H 0.953 0.434 -2.619; H -2.333 -0.403 -1.218; H 1.144 5.684 -1.034; H -0.284 -1.378 2.414; H 2.831 0.436 0.148; H 1.704 -0.872 -2.093; O 3.996 0.781 -0.872; H 3.862 0.033 -1.494; H 3.750 1.596 -1.372; O 1.374 7.450 -0.856; H 1.026 7.954 -1.609; H 2.308 7.706 -0.804; O 1.186 1.773 -3.672; H 1.260 1.580 -4.619; H 0.457 2.439 -3.581; O 3.741 -3.311 -0.213; H 3.477 -2.892 0.640; H 3.216 -4.123 -0.267; O 2.913 -2.021 2.085; H 3.476 -1.948 2.872; H 2.083 -2.475 2.370; O 0.412 -3.010 2.371; H 0.000 -3.841 2.651; H 0.241 -2.904 1.393; O -2.644 2.731 -1.583; H -2.392 1.819 -1.277; H -3.519 2.635 -1.986; O 3.162 3.053 -2.219; H 2.530 2.628 -2.848; H 3.827 3.490 -2.773; O 0.136 1.180 4.039; H 0.392 0.692 4.836; H 0.975 1.581 3.694; O 3.215 -1.551 -2.182; H 3.491 -1.927 -3.030; H 3.401 -2.245 -1.491; O 2.340 2.173 2.771; H 3.193 2.027 3.207; H 2.305 1.507 2.049; O -0.693 3.684 -3.165; H -1.072 4.211 -3.884; H -1.465 3.329 -2.643"}], "run_times": ["a search by a learned potential (OrbMol-v2, with a cheap continuum), with single points by B3LYP-D4 in C-PCM water in PySCF, 4 runs (3 to 23 atoms): 18 to 233 s each on 8 vCPUs (AMD EPYC, Intel Xeon).", "relaxation of the likeliest forms by B3LYP-D4 in C-PCM water, in PySCF, 2 runs (23 to 27 atoms): 755 to 807 s each on 8 vCPUs (AMD EPYC, Intel Xeon).", "a search by a learned potential (OrbMol-v2, with a cheap continuum), with single points and forces by B3LYP-D4 in C-PCM water in PySCF, 3 runs (26 to 33 atoms): 287 to 1,430 s each on 8 vCPUs (AMD EPYC).", "relaxation of the likeliest forms by B3LYP-D4 in C-PCM water, in PySCF, 3 runs (3 to 10 atoms): 17 to 198 s each on 4 vCPUs (AMD EPYC).", "vibrations by B3LYP-D4 in C-PCM water, in PySCF, 2 runs (3 to 10 atoms): 5 to 87 s each on 4 vCPUs (AMD EPYC).", "def2-TZVPD single points in PySCF, in four functionals in SMD water, and in ωB97M-V also in C-PCM and a vacuum, 10 runs (3 to 27 atoms): 11 to 1,000 s each on 4 vCPUs (AMD EPYC, Intel Xeon).", "vibrations by B3LYP-D4 in C-PCM water, in PySCF, 7 runs (17 to 30 atoms): 295 to 1,163 s each on 16 vCPUs (AMD EPYC, Intel Xeon).", "a search of outer waters by a learned potential (OrbMol-v2, with a cheap continuum), 12 runs (46 to 66 atoms): 730 to 1,852 s each on 32 vCPUs (AMD EPYC, Intel Xeon).", "relaxation with outer waters by B3LYP-D4 in C-PCM water, in PySCF, 15 runs (46 to 60 atoms): 357 to 1,274 s each on 16 vCPUs (AMD EPYC, Intel Xeon).", "a search of outer waters by a learned potential (OrbMol-v2, with a cheap continuum), with a closed-shell stand-in for the centre, 9 runs (56 to 66 atoms): 1,150 to 2,759 s each on 32 vCPUs (AMD EPYC, Intel Xeon).", "def2-TZVPD single points in PySCF, in three functionals in SMD water, 5 runs (46 to 56 atoms): 569 to 1,495 s each on 16 vCPUs (AMD EPYC, Intel Xeon).", "def2-TZVPD single points in PySCF, in three functionals in SMD water, 7 runs (59 to 66 atoms): 909 to 1,553 s each on 32 vCPUs (AMD EPYC, Intel Xeon).", "vibrations with outer waters by B3LYP-D4 in C-PCM water, in PySCF, 12 runs (46 to 60 atoms): 1,447 to 2,597 s each on 32 vCPUs (AMD EPYC, Intel Xeon).", "relaxation of the likeliest forms by B3LYP-D4 in C-PCM water, in PySCF (30 atoms): 1,050 s on 16 vCPUs (AMD EPYC).", "def2-TZVPD single points in PySCF, in four functionals in SMD water, and in ωB97M-V also in C-PCM and a vacuum (30 atoms): 949 s on 8 vCPUs (Intel Xeon).", "a search for forms with more bound waters by a learned potential (OrbMol-v2, with a cheap continuum), with single points by B3LYP-D4 in C-PCM water in PySCF (30 atoms): 162 s on 8 vCPUs (Intel Xeon).", "relaxation with outer waters by B3LYP-D4 in C-PCM water, in PySCF, 6 runs (63 to 66 atoms): 656 to 2,623 s each on 32 vCPUs (AMD EPYC, Intel Xeon)."]}